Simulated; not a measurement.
{"formula": "BaSrIn", "space_group": "Pnma", "property": "plasma frequency and Fermi velocity", "method": {"name": "r²SCAN", "program": "The DFT code and BoltzTraP2 26.3.1", "known_error": "In our tests on 28 metals, its plasma frequencies missed the measured ones by 13% in the median and were mostly too high, most of all in the magnets Fe and FeSn, at 1.7 and 2.6 times the measured."}, "notes": ["BoltzTraP2 interpolated the bands from 1284 irreducible k-points. The sums over the Fermi surface are at 300 K, without spin–orbit coupling. The plasma frequency is Drude's, unscreened. All electrons are taken to have one mean free path λ, which isn't calculated. Correlations that make electrons heavier are left out."], "values": {"plasma_frequency_eV": 1.61, "rms_fermi_velocity_1e5_m_per_s": 1.78, "resistivity_times_mean_free_path_1e-16_ohm_m2": 38.3, "lowest_plasma_frequency_eV": 1.31, "highest_plasma_frequency_eV": 1.87, "resistivity_times_mean_free_path_along_best_axis_1e-16_ohm_m2": 27.5, "resistivity_times_mean_free_path_along_worst_axis_1e-16_ohm_m2": 53.4}, "structure": {"cell": {"a": 7.882, "b": 5.851, "c": 10.942}, "sites": [["Ba", "4c", 0.1715, 0.25, 0.0716], ["Sr", "4c", 0.0279, 0.25, 0.6898], ["In", "4c", 0.2164, 0.25, 0.3913]], "relaxed_in": "r²SCAN", "starting_structure": "a calculated one from the Alexandria database"}, "ground_state": {"method": "r²SCAN", "program": "dft", "energy_above_hull_meV_per_atom": 21, "magnetic_order": "none"}, "notes_on_the_results": {"notes": ["The plasma frequency is 1.87 eV along b, 1.59 along a and 1.31 along c, with a root mean square of 1.61. On their own k-mesh, these sums have 1.31 states per eV and atom at the Fermi level.", "The resistivity times λ is 27.5 × 10⁻¹⁶ Ω m² along b, 42.8 along a and 53.4 along c, with a harmonic mean of 38.3."]}, "run_times": {"this_property": ["r²SCAN single point with band energies, 9 runs (12 atoms, 96 k-points): from 15 s (bands at 36 k-points) to 81 s (bands at 1,284 k-points) on 16 vCPUs (AMD EPYC), summing to 5.3 min.", "BoltzTraP2, band interpolation and Boltzmann transport, 5 runs (12 atoms, 9 bands): from 2 s (36 irreducible k-points) to 8 s (1,284 irreducible k-points) on 4 vCPUs (Intel Xeon), summing to 18 s.", "Together these used 86 vCPU-minutes."]}}